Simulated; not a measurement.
{"what": "The least recoil energy that knocks SiCl₃ off a surface, as in sputtering and in the ion step of plasma atomic layer etching", "surface": "Si(100)-(2×1), with one H on each dimer atom, then modified (added HCl: 4 in the cell, or 3.4 per nm²)", "kick": "It's given to the group SiCl₃, led by its Si, along the outward normal. All its atoms get the same velocity, whereas a real collision usually hits one. Of a recoil of the Si alone, only 21% would be the motion of the group as a whole, so its threshold could be quite different.", "series": "Other records change the material, its ending, the modifier, its coverage, the kicked atoms or the angle.", "method": "Born–Oppenheimer molecular dynamics in plane-wave PAW DFT, with r²SCAN in VASP, a cutoff of 400 eV and no dipole correction. It has a shifted 2×2 mesh, Gaussian smearing of 0.08 eV, whose free energy it follows, and the PAW files Cl, H and Si.", "search": "The kicked atoms are given one common velocity, and the rest start still, at 0 K. Velocity Verlet moves them on VASP's forces, with no thermostat and a time step that keeps each move under about 0.1 Å. As bonds stretch, the electrons are solved again from spin-polarised starts, and a lower state is taken. A trial near the threshold then goes back to about where that state became the lower. The energy that it still gains is added to the outward motion of the kicked atoms and their ligands. A trial ends once the leading atom has turned back, or has come clear, with whatever it carries, by 2.5 Å more than the covalent radii's sum and at least 4 Å, or by 0.8 Å less once it's over the whole slab and pulled by under 0.2 eV/Å. One that does neither in 1.6 ps or 700 steps, or that nears the slab's next image, counts as not leaving. One that is clear counts as leaving if it has energy to spare. That is its kinetic energy along the normal, less the binding that remains and the numerical drift of the total energy, of which a hot molecule, or one with atoms that weren't kicked, is charged only its rise's share. The binding comes from the slab and the fragment calculated apart, each neutral and as it stands. Kicks are tried until one that takes it off and one that doesn't lie within 6%. That assumes that a stronger kick never does less, which can fail where the atom runs into others or can take them with it. Where that seemed likely, a weaker kick was tried too.", "limits": "This is one site and one direction, and counts only the first flight. What leaves is taken to be neutral, and the electrons stay in their lowest state that was found. Their total spin is free to change, which a real flight may be too quick for, and would then cost more. There are no vibrations, which would spread the threshold, and no spin–orbit coupling, which would lower it for a heavy open-shell atom. It isn't the ion energy at which sputtering begins, since an ion passes on only part of its energy, and that has to be turned outwards.", "check_against_measurements": "Three thresholds in r²SCAN were checked against electron-beam damage. A threshold's largest part is the energy to free an atom, which was checked by 24 elements' cohesive energies, without zero-point or spin–orbit terms. In r²SCAN those are a mean of 0.36 eV (6%) off, and the differences between elements 0.51 eV (25%), of which 94% have the right sign. The three thresholds meet the marks that were set beforehand, but those differences miss theirs, of 20%, so a comparison between elemental solids is rough. Si's own cohesive energy is 4.67 eV, 0.2% over its sublimation enthalpy at 298 K (CODATA, 1989). Its bonds to other elements weren't checked.", "slab": "Cl₄H₂₈Si₅₆, over 118 Å². The slab was cut from the bulk crystal, with 7 atomic layers and an H-capped back. The lowest 2 layers and their H are held. Of the surface before its modification: This is the flat monohydride, whereas a wafer that was last cleaned in HF is rougher and richer in H. The modified layer is the lowest, in r²SCAN+rVV10 in our DFT code, of those that learned potentials proposed after 10,032 trial structures. A plasma leaves a layer that is less ordered, and often thicker. Its lattice is r²SCAN+rVV10's, from our DFT code. Its free atoms were relaxed in r²SCAN in VASP, to a largest force of 0.03 eV/Å.", "threshold_in_r²SCAN": {"eV": 4.19, "between_eV": [4.145, 4.373], "found": "where the spare energy vanishes, by interpolation", "the_Si_leaves_just_above_it_as": "SiCl₃", "ratio_to_the_frozen_removal_energy": 1.44}, "the_kicked_atoms": {"about": "In r²SCAN, before the kick. Bonds are judged by distance, up to 1.25 times the covalent radii's sum, but none is counted between a compound's cations, and only one for an H on a non-metal. Bader's charges scatter by about 0.1 e between like atoms, and divide a bond between the host's own atoms unreliably.", "kicked_mass_Da": 134.4, "depth_of_the_Si_under_the_highest_atom_Å": 1.19, "bonds_to_the_rest_Å": {"Si–Si": [2.35]}, "bonds_within_the_group_Å": {"Si–Cl": [2.05, 2.05, 2.05]}, "Bader_charges_e": {"the_kicked_Si": 1.88, "the_whole_group": -0.33, "mean_of_the_atoms_that_hold_it": {"Si": 0.82}}, "the_slab's_gap_on_these_k_points_eV": 1.9}, "frozen_removal_energy": {"about": "The energy to take the kicked atoms far away with every atom frozen, theirs and the slab's, as single points on the r²SCAN structure. The slab and the free atoms are each neutral, and each the lowest that a few starting spins led to. The other methods start from r²SCAN's electronic states, and only rVV10 has long-range dispersion. Nothing relaxes, so it's more than a desorption energy.", "eV": {"r²SCAN": 2.91, "r²SCAN+rVV10": 3.21, "PBEsol": 3.01, "RPBE": 2.37, "HSE06": 2.86}, "the_methods": "agree that it costs energy", "spread_eV": 0.85, "spread_%_of_r²SCAN's": 29.2, "moments_in_r²SCAN_μB": {"free SiCl₃": 1, "the slab that is left": 1.0}}, "trials_in_r²SCAN": [{"kick_eV": 4.145, "outcome": "SiCl₃ comes clear, but would fall back", "after_fs": 214, "steps_calculated": 102, "highest_rise_of_the_group's_centre_Å": 2.4, "kinetic_energy_along_the_normal_eV": 0.05, "binding_that_remains_eV": 0.09, "spare_eV": -0.03, "gained_by_changes_of_spin_state_eV": 0.03, "drift_of_the_total_energy_%_of_the_kick": -0.4}, {"kick_eV": 4.373, "outcome": "SiCl₃ leaves", "after_fs": 199, "steps_calculated": 95, "highest_rise_of_the_group's_centre_Å": 2.55, "kinetic_energy_along_the_normal_eV": 0.16, "binding_that_remains_eV": 0.08, "spare_eV": 0.12, "gained_by_changes_of_spin_state_eV": 0.02, "drift_of_the_total_energy_%_of_the_kick": -0.9}], "the_slowest_flight_that_left": {"about": "In r²SCAN, after the kick of 4.373 eV. The rise, the kinetic energy and the pull are along the normal, for the centre of mass of the kicked atoms with any ligands that hung on them, less any that have broken away. Their moment is that within the PAW spheres, which hold only part of it.", "columns": ["fs", "rise_Å", "kinetic_energy_eV", "the_cell's_potential_energy_eV", "pull_back_eV_per_Å", "moment_μB"], "rows": [[20.59, 0.5, 3.73, 0.51, 1.95, 0.0], [44.79, 1.02, 2.66, 1.31, 2.1, 0.0], [73.39, 1.52, 1.61, 2.33, 2.11, 0.0], [112.99, 2.0, 0.64, 3.37, 1.77, 0.0], [189.99, 2.5, 0.17, 3.25, 0.26, 0.51]], "hardest_pull_eV_per_Å": 2.13, "at_a_rise_of_Å": 1.41, "as_SiCl₃_comes_clear": {"angle_from_the_normal_deg": 11, "kinetic_energy_of_its_sideways_motion_eV": 0.01, "kinetic_energy_of_its_rotation_and_vibration_eV": 0.06, "kinetic_energy_of_the_slab_eV": 0.91, "largest_move_of_an_atom_of_the_slab_Å": 0.71}}, "tests_of_the_method": {"The frozen removal energy in r²SCAN on a Γ-centred 3×3 mesh": {"eV": 2.91, "difference_eV": 0.0, "difference_%": 0.0}}, "structure": {"about": "In Å, with atoms counted from 0.", "cell": [[10.872, 0.0, 0.0], [0.0, 10.872, 0.0], [0.0, 0.0, 26.4]], "symbols": ["Si", "Si", "Si", "Si", "Si", "Si", "Si", "Si", "Si", "Si", "Si", "Si", "Si", "Si", "Si", "Si", "H", "H", "H", "H", "H", "H", "H", "H", "H", "H", "H", "H", "H", "H", "H", "H", "Si", "Si", "Si", "Si", "Si", "Si", "Si", "Si", "Si", "Si", "Si", "Si", "Si", "Si", "Si", "Si", "Si", "Si", "Si", "Si", "Si", "Si", "Si", "Si", "Si", "Si", "Si", "Si", "H", "Cl", "Cl", "H", "H", "H", "H", "Si", "Si", "Si", "Si", "Si", "Si", "Si", "Si", "Si", "Si", "Si", "Si", "H", "H", "H", "H", "Cl", "H", "Cl", "H", "H"], "positions": [[5.436, 5.436, 2.928], [8.154, 8.154, 2.928], [5.436, 0.0, 2.928], [8.154, 2.718, 2.928], [0.0, 5.436, 2.928], [2.718, 8.154, 2.928], [0.0, 0.0, 2.928], [2.718, 2.718, 2.928], [9.513, 6.795, 4.287], [1.359, 9.513, 4.287], [9.513, 1.359, 4.287], [1.359, 4.077, 4.287], [4.077, 6.795, 4.287], [6.795, 9.513, 4.287], [4.077, 1.359, 4.287], [6.795, 4.077, 4.287], [4.63, 4.63, 2.006], [6.242, 6.242, 2.006], [7.348, 7.348, 2.006], [8.959, 8.959, 2.006], [4.632, 10.068, 2.0], [6.239, 0.804, 2.0], [7.35, 1.914, 2.0], [8.957, 3.522, 2.0], [0.804, 6.239, 2.0], [10.068, 4.632, 2.0], [3.522, 8.957, 2.0], [1.914, 7.35, 2.0], [0.806, 0.806, 2.006], [10.066, 10.066, 2.006], [1.912, 1.912, 2.006], [3.524, 3.524, 2.006], [8.163, 5.439, 5.648], [0.007, 8.151, 5.65], [8.156, -0.001, 5.644], [10.846, 2.728, 5.643], [2.721, 5.433, 5.637], [5.436, 8.166, 5.648], [2.723, 10.852, 5.645], [5.438, 2.712, 5.643], [1.377, 6.79, 7.007], [4.081, 9.508, 7.039], [1.323, 1.332, 6.952], [4.075, 4.074, 6.988], [6.823, 6.827, 6.989], [9.518, 9.516, 7.004], [6.795, 1.35, 7.008], [9.502, 4.085, 7.04], [0.023, 5.45, 8.381], [2.727, 8.129, 8.403], [-0.004, 0.001, 8.369], [2.66, 2.686, 8.277], [5.458, 5.466, 8.302], [8.163, 8.189, 8.382], [4.102, 6.731, 9.745], [9.584, 6.871, 9.714], [1.37, 9.525, 9.726], [1.399, 4.058, 9.699], [3.2, 4.913, 10.952], [11.049, 8.056, 11.075], [10.37, 8.728, 12.211], [6.173, 7.064, 14.448], [3.146, 8.099, 13.694], [2.418, 0.314, 12.322], [2.819, 5.255, 12.35], [6.777, 6.856, 11.261], [11.755, 1.811, 11.867], [5.426, 0.028, 8.4], [8.113, 2.719, 8.388], [6.791, 9.536, 9.762], [4.008, 1.412, 9.698], [6.665, 4.038, 9.711], [9.494, 1.36, 9.718], [5.708, 7.87, 11.029], [2.911, -0.162, 11.008], [4.874, 3.185, 10.948], [5.128, 8.357, 13.254], [8.032, 11.023, 11.089], [0.037, 2.692, 11.025], [7.087, 12.022, 11.654], [7.484, 4.803, 10.674], [3.982, -1.16, 11.283], [5.252, 2.816, 12.341], [-1.061, 3.833, 12.361], [8.728, 10.348, 12.212], [5.632, 10.26, 13.814], [8.782, 6.032, 10.628], [12.009, 7.064, 11.629]], "held_atoms": [0, 1, 2, 3, 4, 5, 6, 7, 8, 9, 10, 11, 12, 13, 14, 15, 16, 17, 18, 19, 20, 21, 22, 23, 24, 25, 26, 27, 28, 29, 30, 31], "kicked_atoms": [76, 61, 62, 85], "direction_of_the_kick": [0, 0, 1], "moves_of_over_0.2_Å_by_the_end_of_the_trial_at_4.373_eV": {"Si 54": [-0.05, -0.05, 0.21], "Si 58": [-0.04, -0.08, 0.19], "Cl 61": [0.24, -0.19, 2.05], "Cl 62": [0.11, -0.06, 2.85], "H 63": [-0.16, 0.15, 0.12], "H 64": [-0.09, -0.1, 0.18], "H 65": [-0.24, 0.2, 0.63], "Si 69": [0.08, 0.04, 0.24], "Si 74": [-0.08, 0.05, 0.19], "Si 76": [0.04, 0.01, 2.52], "Si 77": [0.05, 0.1, 0.24], "H 79": [0.02, 0.07, 0.24], "H 81": [-0.12, 0.04, 0.36], "H 84": [0.11, 0.17, 0.24], "Cl 85": [0.13, -0.07, 2.76], "H 87": [0.01, 0.13, 0.2]}}, "run_times": ["r²SCAN relaxation in VASP (88 atoms): 245 s on 32 vCPUs (Intel Xeon).", "single point in VASP (r²SCAN), 6 runs (84 to 88 atoms): 62 to 359 s each on 32 vCPUs (AMD EPYC, Intel Xeon).", "single points of a free atom or molecule in VASP, in several spin states (r²SCAN), 3 runs (4 atoms): 57 to 123 s each on 16 vCPUs (AMD EPYC).", "a leg of a r²SCAN trajectory in VASP, 4 runs (88 atoms): 512 to 4,545 s each on 32 vCPUs (AMD EPYC, Intel Xeon).", "single points in VASP (r²SCAN, r²SCAN+rVV10, PBEsol, RPBE), 2 runs (84 to 88 atoms): 247 to 294 s each on 32 vCPUs (AMD EPYC).", "single points of a free atom or molecule in VASP, in several spin states (r²SCAN, r²SCAN+rVV10, PBEsol, RPBE) (4 atoms): 76 s on 16 vCPUs (Intel Xeon).", "r²SCAN single point in VASP, with Bader's charges by critic2 (88 atoms): 129 s on 32 vCPUs (AMD EPYC).", "single points in VASP (r²SCAN, HSE06), 2 runs (84 to 88 atoms): 1,011 to 1,088 s each on 32 vCPUs (AMD EPYC, Intel Xeon).", "single points of a free atom or molecule in VASP, in several spin states (r²SCAN, HSE06) (4 atoms): 70 s on 16 vCPUs (Intel Xeon)."]}